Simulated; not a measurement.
{"formula": "MgZn4S5", "space_group": "P3m1", "property": "point defect", "of": {"defect": "S vacancy", "site": ["S", "1a", 0, 0, 0.1269]}, "method": {"name": "r²SCAN supercell at one k-point, searched from several starting structures in PBEsol, corrected for its size, and set against HSE06's band edges", "program": "VASP 6.6.1, with our DFT code for the band edges and the permittivity, and pydefect 0.10.1 for the correction", "known_error": "Seven anion vacancies' levels were 0.6 eV from measured ones on average; formation energies were 0.5 eV off for Schottky and Frenkel pairs, nearly all in halides, and a like calculation of neutral oxygen vacancies was 0.8 eV off."}, "notes": ["The remaining notes are on the crystal's structure and ground state.", "The gap in r²SCAN is typically 20 to 30% too narrow, by our tests."], "caution": "Some of these results are doubtful; see the notes after them.", "structure": {"cell": {"a": 3.844, "c": 31.549}, "sites": [["Mg", "1a", 0, 0, 0], ["Mg", "1a", 0, 0, 0.2048], ["Zn", "1a", 0, 0, 0.4055], ["Zn", "1a", 0, 0, 0.6023], ["Zn", "1a", 0, 0, 0.7991], ["Zn", "1b", "1/3", "2/3", 0.1022], ["Zn", "1b", "1/3", "2/3", 0.3071], ["Zn", "1b", "1/3", "2/3", 0.5039], ["Zn", "1b", "1/3", "2/3", 0.7007], ["Zn", "1b", "1/3", "2/3", 0.8974], ["S", "1a", 0, 0, 0.1269], ["S", "1a", 0, 0, 0.3313], ["S", "1a", 0, 0, 0.5281], ["S", "1a", 0, 0, 0.725], ["S", "1a", 0, 0, 0.9221], ["S", "1b", "1/3", "2/3", 0.0283], ["S", "1b", "1/3", "2/3", 0.2331], ["S", "1b", "1/3", "2/3", 0.4297], ["S", "1b", "1/3", "2/3", 0.6266], ["S", "1b", "1/3", "2/3", 0.8233]], "relaxed_in": "r²SCAN", "starting_structure": "a calculated one from the Alexandria database"}, "values": {"host_band_gap_eV": 3.45, "stable_charges": [2, 0, -1, -2], "transition_levels": [{"charges": "+2/0", "above_valence_band_eV": 1.79, "below_conduction_band_eV": 1.66}, {"charges": "0/-1", "above_valence_band_eV": 3.12, "below_conduction_band_eV": 0.33}, {"charges": "-1/-2", "above_valence_band_eV": 3.34, "below_conduction_band_eV": 0.11}], "formation_energy_with_fermi_level_at_valence_band_top_eV": {"+2": -1.41, "+1": 0.81, "0": 2.16, "-1": 5.28, "-2": 8.62}, "formation_energy_with_fermi_level_in_mid_gap_eV": 2.04, "growth_for_these_energies": {"favours_the_defect": "most", "chemical_potentials_from_elements_at_0_K_eV": {"S": -1.96}, "in_equilibrium_with": ["the phases into which the crystal would decompose, in its place", "elemental Zn", "solid ZnS from the Materials Project"]}, "opposite_growth": {"chemical_potentials_from_elements_at_0_K_eV": {"S": 0.0}, "in_equilibrium_with": ["the phases into which the crystal would decompose, in its place", "elemental S"], "adds_to_formation_energy_eV": 1.96}, "unpaired_electrons": {"+2": 0, "0": 0, "-1": 1, "-2": 0}, "capture_of_a_carrier": {"charge_before": 1, "captures": "electron", "zero_phonon_line_eV": 2.1, "relaxation_energy_eV": 1.16, "mean_phonon_energy_meV": 21, "huang_rhys_factor": 56.1, "classical_barrier_to_nonradiative_capture_eV": 0.19, "emission_peak_if_radiative_eV": 0.94, "emission_width_at_300_K_eV": 0.59}}, "ground_state": {"method": "r²SCAN", "program": "our DFT code", "energy_above_hull_meV_per_atom": 18, "magnetic_order": "none"}, "notes_on_the_results": {"notes": ["Charges from +2 to −2 were calculated, in a supercell of 180 atoms whose images lie 11.5 Å apart. There, at one mean-value k-point, away from Γ, VASP relaxed 16 defect structures with PBEsol, and then, with r²SCAN, the best at each charge that the defect held. A relaxation stops, often at its first step in the second functional, once it is predicted to gain under 4 meV more in the first or 8 meV in the second, and that gain is counted. One that runs out of steps may have up to 50 meV left. The size correction (after Kumagai and Oba) uses a static permittivity of 8.0 to 8.2 by axis. Of three sites it is on the one that is lowest at a charge of +2, by 0.07 and 0.20 eV in PBEsol. Its other charges were started only there, and on another site its levels may differ. Of the ten sites that S has, only three were calculated.", "Aligned by the mean electrostatic potential, HSE06's valence-band top lies 0.46 eV below r²SCAN's, and its conduction-band bottom 0.18 eV above r²SCAN's, whose gap is 2.81 eV with the supercell's settings. Unless it is said below, a deep level stays put while those edges move, so its depth changes by that edge's shift.", "The level (+2/0) takes more than one electron at once (negative U), and there the charge +1 lies 0.43 eV higher.", "At a charge of +2, one Mg atom nearby moves 1.3 Å away from the site, and then has 4 S at 2.32 to 2.60 Å. At a charge of 0, its 3 nearest Zn (at first 2.35 Å away) move by up to 0.5 Å outwards and 0.5 Å inwards, and its nearest Mg (at first 2.46 Å away) moves about 0.3 Å inwards. At a charge of −1, with one unpaired electron and 47% of the atoms' spin on two Zn, its 3 nearest Zn (at first 2.35 Å away) move by 0.3 to 0.6 Å inwards, and its nearest Mg (at first 2.46 Å away) moves about 0.45 Å inwards. At a charge of −2, its 3 nearest Zn (at first 2.35 Å away) move about 0.5 Å inwards, and its nearest Mg (at first 2.46 Å away) moves about 0.45 Å inwards.", "These energies put the crystal 18 meV per atom above its competing phases of other formulas, which is within the functional's error, so it is taken as level with them, which narrows the chemical potentials' range or fixes them.", "At a charge of +1 the defect can capture an electron from the conduction-band bottom, which frees 2.10 eV. The atoms then move, by 9.4 amu^½ Å in mass-weighted distance, and give 1.16 eV to phonons, so the emission peaks at 0.94 eV. Of that relaxation, 0.04 eV is the correction for the cell's size, mostly for the ions' polarisation beyond it. The motion and its forces are only those within the cell. By the forces that set off that motion, the phonons' mean energy is 21 meV, and so the Huang–Rhys factor is 56. That makes the band 0.37 eV wide at half its height in the cold, and 0.59 eV at 300 K. The two states' parabolas cross 0.19 eV up, which is the classical barrier to capture without light. Any error in HSE06's gap passes into these energies. This capture is at the level (+1/0), 1.35 eV above the valence-band top and 2.10 eV below the conduction-band bottom. That isn't among the levels above, since the state at a charge of +1 misses being stable by 0.43 eV where it comes nearest. In that state, with one unpaired electron and 46% of the atoms' spin on three Zn and one Mg, its 3 nearest Zn (at first 2.35 Å away) move about 0.25 Å outwards, and its nearest Mg (at first 2.46 Å away) moves by under 0.05 Å on average. Stiff modes rule the phonons' mean energy, so the Huang–Rhys factor is a lower bound. In our tests in GaN, this method's emission peaks were 0.15 to 0.9 eV too low.", "That near the conduction-band bottom, and at so high a charge, (−1/−2) may not lie in the gap at all, given the error of the correction for the cell's size.", "With the Fermi level less than 0.71 eV above the valence-band top its energy is below zero, so it would form until it had pushed the Fermi level back.", "The level (−1/−2) lies inside r²SCAN's own conduction band, and would leave the gap if it moved with that edge to HSE06's. The charge −1 is stable by only 0.11 eV, which is within this method's error, so it may not be stable at all. Only the nearest neighbours are listed, so longer bonds may be left out. HSE06 often makes so wide a gap too narrow, by a few tenths of an eV or, in the widest, by over 2 eV, so levels may lie further from one edge or both than is given, and one just inside the true gap may be missed. The edges' error also passes into the formation energies of charged states, and of those with a shallow or localised carrier."]}, "run_times": {"this_property": ["Our DFT code, r²SCAN single point (20 atoms, 36 k-points): 17 s on 4 vCPUs (AMD EPYC).", "Our DFT code, HSE06 single point (20 atoms, 36 k-points): 94 s on 16 vCPUs (AMD EPYC).", "Our DFT code, r²SCAN single point with band energies (20 atoms, 64 k-points, bands at 4 k-points): 37 s on 4 vCPUs (AMD EPYC).", "Our DFT code, r²SCAN DFPT Γ-point phonons, permittivity and Born charges with their ground state (20 atoms, 49 k-points, further k-points of its own for the field's response): 2.1 min on 16 vCPUs (AMD EPYC).", "pydefect, finite-size charge corrections, 17 runs: 2 to 5 s each on 4 vCPUs (AMD EPYC), summing to 66 s.", "Its runs, timed or not, include those on the perfect crystal, and any on an element, but not those behind its hull of competing phases."]}}